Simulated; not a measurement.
{"step": "Ru(CH3)Cl(CO)3* + H* → RuCl(CO)3* + CH4*", "face": "RuAl(110)", "about": "Part of a network of reactions for the thermal atomic layer deposition of RuAl on itself. The slab was cut from the crystal at rev-vdW-DF2's lattice (a = 2.993 Å), and is 6.3 Å thick, with its lowest 50% of atoms held and Al and Ru outermost. In rev-vdW-DF2 its surface energy is 42% above that of the lowest face that was tried, (100), at chemical potentials midway between those of the film's equilibria with its two neighbouring solids. In rev-vdW-DF2's tests of this slab with Cl, CO and an adatom, a finer k-mesh than the energies' moved an energy of adsorption by up to 0.007 eV (0.4%), a wider cell (where the site was the same) by 0.01 eV (0.6%), and more held layers by 0.05 eV (2.7%), where the percentages are of those energies' mean size. The clean slab has no moment in rev-vdW-DF2, but r²SCAN+rVV10 has a magnetic state that is 1 meV an atom lower, which isn't used.", "method": "Plane-wave PAW DFT in our DFT code. rev-vdW-DF2 made the structures and vibrations, from starts that learned potentials proposed, and r²SCAN+rVV10, optB88-vdW and RPBE are single points on those structures. optB88-vdW is close kin to rev-vdW-DF2, so their agreement shows little, and RPBE has no dispersion, so it binds large fragments too weakly. A star marks what is adsorbed. Each fragment is alone in its cell on a clean face, where a film that grows is crowded and rough. Energies are electronic, with no zero-point energy unless they say so. The slab is Al32Ru32, with its lowest 32 atoms held, in a cell of 1.01 nm² by 25 Å, with a dipole correction. Its k-mesh is 2×2 shifted for structures and 3×3 for energies, which are extrapolated from a Gaussian smearing of 0.2 eV. Each energy had a search for lower electronic states. rev-vdW-DF2's also tested for a magnet, and the other methods have spin only where it found one. Wavenumbers are with the slab held still, so by the reduced mass the stretch of a bond to one of its atoms is too low, by up to about half where that atom is much the lighter. Reactants and products are each at their lowest found, and apart, from runs that aren't among those timed here. Atoms count as bonded within 1.22 times the sum of their covalent radii plus 0.1 Å, and hollows of different stacking aren't told apart.", "search": "The learned potential PET-MAD began 18 scans and 40 guesses with the bonds half made, and refined the lowest, which it also tried at 24 other places. Another learned potential climbed from 32 copies of the lowest tops. DFT tried 3 of the lowest paths, and a lower one may exist. Moves between sites and conformers are taken to be faster than the step. One calculator jumped between all these structures, which is the likely cause of any warning on its trajectory's energy.", "known_errors": ["Against 15 barriers of small molecules on Ru, Rh, Ir and NiAl, derived from measurements (three are those of functionals that match molecular beams, one of them RPBE), the mean absolute error was 0.41 eV (46% of the mean size) in rev-vdW-DF2, 0.50 (55%) in r²SCAN+rVV10, 0.35 (39%) in optB88-vdW and 0.16 (18%) in RPBE. On average rev-vdW-DF2 put the 7 from the gas 0.56 eV (77%) too low, the 5 splittings on the surface 0.29 eV (31%) too low and the 3 recombinations 0.28 eV (22%) too high. In rev-vdW-DF2, 29 differences between them of over 0.2 eV (0.87 on average) were 58% off, and 86% had the right sign. So rev-vdW-DF2 missed our pass mark (0.2 eV and 25%, with differences under 50% off and 85% right in sign). RPBE met it. Trends between faces are barely tested. No measured case had a halogen, a precursor or a large ligand, or was on Mo or a silicide.", "In all 26 whole reactions that were checked against tabulated enthalpies (of metal halides, carbonyls and RuO₄), all four methods put the way from the gaseous precursor to the film too far uphill, by a mean 1.6 to 1.9 eV a molecule (47% to 57% of the mean size). Their spread doesn't show this error, and how it's shared among the steps is unknown.", "A random 162 steps were searched again on PET-MAD alone, about three times as hard and from another seed. In rev-vdW-DF2 its top was over 0.1 eV lower (about 14% of a typical barrier) in 24, and that much higher in 11. Only 10 of the lower ones were converged saddles that lead to the products, and those were at most 0.5 eV lower.", "As a test of the program alone, VASP made r²SCAN+rVV10 single points on the same structures for 1099 steps of smaller fragments without spin. Its barriers differed from our DFT code's by a mean 0.004 eV (0.6% of their mean size), and by at most 0.03."], "outcome": "The top is a saddle that was converged on DFT's forces, with a negative curvature along its mode. DFT relaxations from its two sides gave the structures before and after it. Those could stop at 0.05 eV/Å, so either may be a shelf and no true minimum.", "top_above_the_reactants_eV": {"rev-vdW-DF2": 1.76, "r²SCAN+rVV10": 2.01, "optB88-vdW": 1.7, "RPBE": 1.5, "range": "0.51 eV, 29% of their mean size (0.31 eV without RPBE)"}, "reaction_energy_eV": {"rev-vdW-DF2": 0.09, "r²SCAN+rVV10": 0.21, "optB88-vdW": 0.03, "RPBE": -0.09, "range": "0.30 eV, 286% of their mean size (0.18 eV without RPBE)", "signs": "differ, but only by RPBE's"}, "rates": {"about": "By transition-state theory, at kT/h over the highest in free energy of the top and the two sides, with no tunnelling, diffusion or count of equivalent paths. Where two fragments meet, a constant is per site, and is to be multiplied by both coverages. The adsorbate's atoms vibrate harmonically on a rigid slab, with imaginary modes and those under 50 cm⁻¹ raised to that, which understates the entropy of what is loosely bound.", "°C": [200, 300, 400], "forward": {"rev-vdW-DF2_zero_point_change_to_the_top_eV": -0.03, "rev-vdW-DF2_prefactor_over_the_top_at_300_°C_per_s": "9.4e+13", "log10_rate_constant_per_s": {"rev-vdW-DF2": [-4.6, -1.3, 1.1], "r²SCAN+rVV10": [-7.2, -3.4, -0.8], "optB88-vdW": [-3.9, -0.7, 1.5], "RPBE": [-1.8, 1.0, 3.0], "range": [5.4, 4.4, 3.8], "range_without_RPBE": [3.3, 2.7, 2.3]}}, "backward": {"rev-vdW-DF2_zero_point_change_to_the_top_eV": -0.09, "rev-vdW-DF2_prefactor_over_the_top_at_300_°C_per_s": "7.3e+11", "log10_rate_constant_per_s": {"rev-vdW-DF2": [-4.9, -2.0, 0.1], "r²SCAN+rVV10": [-6.4, -3.2, -1.0], "optB88-vdW": [-5.0, -2.0, 0.0], "RPBE": [-4.1, -1.3, 0.6], "range": [2.3, 1.9, 1.6], "range_without_RPBE": [1.5, 1.2, 1.1]}}}, "in_rev-vdW-DF2": {"apart": {"Ru(CH3)Cl(CO)3*": "Ru to 2 Al and 2 Ru; C to 1 Al and 2 Ru (×3); O to 1 Ru (×2); Cl to 2 Ru", "H*": "H to 2 Ru", "RuCl(CO)3*": "Ru to 2 Al and 2 Ru; C to 1 Al and 2 Ru (×3); O to 1 Ru (×2); Cl to 2 Ru", "CH4*": "no bond to the slab"}, "along_the_path": {"before": {"eV_against_the_top_on_the_structures_mesh": -0.69, "parting_Ru1–C2_Å": 2.2, "forming_C2–H13_Å": 2.76, "bonded": "Ru to 2 Al and 2 Ru; C to 1 Al and 2 Ru (×2); O to 1 Ru (×2); Cl to 2 Ru; H to 1 Al and 2 Ru"}, "top": {"eV_against_the_top_on_the_structures_mesh": 0.0, "parting_Ru1–C2_Å": 2.3, "forming_C2–H13_Å": 1.59, "bonded": "Ru to 2 Al and 2 Ru; C to 1 Al and 2 Ru (×2); O to 1 Ru (×2); Cl to 2 Ru; H to 1 Ru"}, "after": {"eV_against_the_top_on_the_structures_mesh": -0.95, "parting_Ru1–C2_Å": 4.17, "forming_C2–H13_Å": 1.12, "bonded": "Ru to 2 Al and 2 Ru; C to 1 Al and 2 Ru (×2); O to 1 Ru (×2); Cl to 2 Ru"}}, "at_the_top": {"bonds_to_the_slab_Å": {"Ru1–Al(s)": [2.67, 2.72], "Ru1–Ru(s)": [2.78, 2.91], "C6–Ru(s)": [2.11, 2.2], "C6–Al(s)": [2.36], "O7–Ru(s)": [2.25], "C8–Ru(s)": [2.08, 2.15], "C8–Al(s)": [2.29], "O9–Ru(s)": [2.27], "Cl12–Ru(s)": [2.48, 2.49], "H13–Ru(s)": [1.99]}, "own_bonds_Å": {"Ru1–C2": 2.3, "Ru1–C6": 2.04, "C6–O7": 1.24, "Ru1–C8": 2.15, "C8–O9": 1.24, "Ru1–C10": 1.91, "C10–O11": 1.15, "Ru1–Cl12": 2.64, "Ru1–H13": 1.8}, "bader_charge_e": -1.93, "bader_charges_e": {"Ru1": 0.38, "C2": -0.22, "C6": 0.33, "O7": -1.06, "C8": 0.26, "O9": -1.05, "C10": 0.98, "O11": -1.09, "Cl12": -0.48}, "work_function_eV": {"clean": 4.91, "with_it": 5.12}, "d_band_centre_of_the_bonded_atoms_when_clean_eV": -0.83, "largest_move_of_a_slab_atom_Å": 0.23, "wavenumbers_cm-1": "970i 55 65 87 104 108 118 127 143 157 171 186 206 208 256 278 324 338 366 386 396 419 444 454 507 549 581 814 851 1156 1299 1403 1449 1474 1479 2017 2909 3003 3069", "structure_Å": "Ru1 0.00 0.00 2.07; C2 1.98 0.41 3.18; H3 2.95 0.61 2.70; H4 2.09 -0.44 3.85; H5 1.69 1.32 3.72; C6 -0.35 1.95 1.60; O7 -0.27 2.99 2.27; C8 -2.04 -0.42 1.53; O9 -2.94 -0.87 2.25; C10 -0.75 0.31 3.80; O11 -1.13 0.53 4.86; Cl12 0.74 -2.54 2.10; H13 1.75 -0.01 1.66; Al(s) -0.79 -1.37 -0.14; Al(s) 1.02 1.11 -0.13; Ru(s) -1.70 1.14 0.19; Ru(s) 1.76 -1.33 0.18; Ru(s) 0.03 3.50 0.09; Ru(s) -3.36 -1.29 0.06; Ru(s) 0.10 -3.77 0.05"}}, "run_times": ["a search for a fragment's poses with the learned potential PET-MAD (76 atoms): 753 s on 16 vCPUs (AMD EPYC).", "a search for a step's saddles with the learned potential PET-MAD (77 atoms): 1,647 s on 16 vCPUs (AMD EPYC).", "rev-vdW-DF2 search for a saddle and its ends in our DFT code, with the learned potential PET-MAD choosing the steps (77 atoms): 706 s on 16 vCPUs (AMD EPYC).", "rev-vdW-DF2 relaxation of a slab in our DFT code (64 atoms): 22 s on 16 vCPUs (AMD EPYC).", "rev-vdW-DF2 single point on a slab in our DFT code, with a search for lower electronic states, 3 runs (64 to 77 atoms): 15 to 615 s each on 16 vCPUs (AMD EPYC, Intel Xeon).", "r²SCAN+rVV10 single point on a slab in our DFT code, with a search for lower electronic states, 2 runs (64 to 77 atoms): 130 to 202 s each on 16 vCPUs (AMD EPYC, Intel Xeon).", "optB88-vdW single point on a slab in our DFT code, with a search for lower electronic states, 2 runs (64 to 77 atoms): 29 to 77 s each on 16 vCPUs (AMD EPYC, Intel Xeon).", "RPBE single point on a slab in our DFT code, with a search for lower electronic states, 2 runs (64 to 77 atoms): 24 to 29 s each on 16 vCPUs (AMD EPYC).", "searches for saddles and their ends with a learned potential, and not DFT (77 atoms): 11 s on one shared H100.", "rev-vdW-DF2 force constants of an adsorbate by finite differences in our DFT code, 3 runs (77 atoms): 282 to 581 s each on 16 vCPUs (AMD EPYC, Intel Xeon)."]}